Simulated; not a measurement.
{"formula": "Y2Se3", "space_group": "Fddd", "property": "surface energy and band edges", "of": {"face": "(1 0 3)", "termination": "Y2Se3, with Y2Se3 at 2.88 Å beneath it as cut"}, "method": {"name": "r²SCAN+rVV10 on a slab, with HSE06 for the band edges that are marked so", "program": "dft", "known_error": "In our tests on ten faces, ionisation energies were on average 0.4 eV off in HSE06 and 0.8 in r²SCAN, and up to 1.1 and 1.7 too low (MgO), and seven faces' affinities 0.3 and 0.4 eV off on average, and up to 0.9 and 1.2; the surface energy is untested."}, "notes": ["The cut breaks 8.1 Y–Se (2.84 to 2.86 Å) bonds per nm², for the two new faces together.", "The slab is bare and stoichiometric. A learned potential (PET-OMat) chose its cut and starting positions, from which r²SCAN+rVV10 relaxed it, with its middle held. A reconstruction may have been missed.", "The remaining notes are on the crystal's structure and ground state.", "The gap in r²SCAN+rVV10 is typically 20 to 30% too narrow, by our tests."], "values": {"surface_energy_J_per_m2": 0.62, "ionisation_energy_eV": 5.55, "electron_affinity_eV": 3.91, "ionisation_energy_hse06_eV": 5.79, "electron_affinity_hse06_eV": 3.72, "gap_at_face_eV": 1.64, "tensile_surface_stress_averaged_over_directions_N_per_m": 0.6, "outer_atoms_move_out_from_slab_middle_A": {"Se": {"least": -0.03, "greatest": 0.32}, "Y": -0.14}}, "structure": {"origin_choice": 2, "cell": {"a": 8.176, "b": 11.46, "c": 24.404}, "sites": [["Y", "16g", 0.125, 0.125, 0.0409], ["Y", "16g", 0.125, 0.125, 0.3779], ["Se", "16e", 0.368, 0.125, 0.125], ["Se", "32h", 0.1178, 0.3729, 0.2063]], "relaxed_in": "r²SCAN+rVV10", "starting_structure": "a calculated one from the Materials Project", "slab": {"atoms": 120, "thickness_A": 17.3, "surface_cell": {"a": 11.46, "b": 17.3, "gamma": 90.0}}}, "ground_state": {"method": "r²SCAN+rVV10", "program": "dft", "energy_above_hull_meV_per_atom": 0, "magnetic_order": "none"}, "run_times": {"this_property": ["The learned potential PET-OMat, first guess at the structure, which DFT may not use (20 atoms): 13 s on 4 vCPUs (Intel Xeon).", "The learned potential PET-OMat, screening and relaxations of candidate slabs, 3 runs (at most 128 atoms): from 44 s (1 face) to 7.1 min (15 faces) on 16 vCPUs, summing to 8.7 min.", "r²SCAN+rVV10 relaxation in a fixed cell (40 atoms, 4 k-points, cell with vacuum, 4 steps): 2.8 min on 4 vCPUs (Intel Xeon Platinum 8488C).", "r²SCAN+rVV10 relaxation in a fixed cell (80 atoms, 2 k-points, cell with vacuum, 4 steps): 48 s on 16 vCPUs (AMD EPYC).", "r²SCAN+rVV10 single point, 4 runs: from 36 s (20 atoms, 36 k-points) to 98 s (40 atoms, 6 k-points, cell with vacuum) on 4 vCPUs, summing to 3.9 min.", "r²SCAN+rVV10 single point (80 atoms, 4 k-points, cell with vacuum): 61 s on 16 vCPUs (AMD EPYC).", "r²SCAN+rVV10 relaxation in a fixed cell, 4 runs (cell with vacuum): from 8 s (20 atoms, 9 k-points, 4 steps) to 69 s (120 atoms, 2 k-points, 4 steps) on 16 vCPUs, summing to 2.6 min.", "r²SCAN+rVV10 single point, 4 runs (cell with vacuum): from 13 s (80 atoms, 2 k-points) to 72 s (120 atoms, 4 k-points) on 16 vCPUs, summing to 2.3 min.", "r²SCAN+rVV10 single point, 3 runs (cell with vacuum): from 19 s (20 atoms, 4 k-points) to 29 s (40 atoms, 2 k-points) on 4 vCPUs (Intel Xeon), summing to 72 s.", "r²SCAN+rVV10 single point with band energies, 3 runs (cell with vacuum): from 22 s (40 atoms, 9 k-points, bands at 20 k-points) to 2.0 min (120 atoms, 4 k-points, bands at 12 k-points) on 16 vCPUs (AMD EPYC), summing to 3.1 min.", "r²SCAN+rVV10 single point with band energies, 2 runs (20 atoms, bands at 1 k-point): 12 s (15 k-points) and 20 s (25 k-points) on 4 vCPUs (Intel Xeon).", "HSE06 single point with band energies (20 atoms, 25 k-points, bands at 1 k-point): 35 s on 32 vCPUs (AMD EPYC).", "HSE06 single point, 3 runs (cell with vacuum): from 10 s (20 atoms, 4 k-points) to 6.3 min (80 atoms, 2 k-points) on 16 vCPUs, summing to 7.8 min.", "Together these used 7.9 vCPU-hours.", "These runs were for 3 cuts of its faces together."]}}